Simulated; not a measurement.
{"formula": "Ca2Sc2Bi2As", "space_group": "I4/mmm", "property": "plasma frequency and Fermi velocity", "method": {"name": "r²SCAN+rVV10", "program": "The DFT code and BoltzTraP2 26.3.1", "known_error": "In our tests on 28 metals, its plasma frequencies missed the measured ones by 13% in the median and were mostly too high, most of all in the magnets Fe and FeSn, at 1.7 and 2.6 times the measured."}, "notes": ["BoltzTraP2 interpolated the bands from 638 irreducible k-points. The sums over the Fermi surface are at 300 K, without spin–orbit coupling. The plasma frequency is Drude's, unscreened. All electrons are taken to have one mean free path λ, which isn't calculated. Correlations that make electrons heavier are left out."], "values": {"plasma_frequency_eV": 2.32, "rms_fermi_velocity_1e5_m_per_s": 2.98, "resistivity_times_mean_free_path_1e-16_ohm_m2": 30.5, "lowest_plasma_frequency_eV": 0.93, "highest_plasma_frequency_eV": 2.77, "resistivity_times_mean_free_path_along_best_axis_1e-16_ohm_m2": 21.5, "resistivity_times_mean_free_path_along_worst_axis_1e-16_ohm_m2": 184}, "structure": {"cell": {"a": 4.998, "c": 16.322}, "sites": [["Ca", "4e", 0, 0, 0.1741], ["Sc", "4c", 0, 0.5, 0], ["Bi", "4e", 0, 0, 0.3701], ["As", "2a", 0, 0, 0]], "relaxed_in": "r²SCAN+rVV10", "starting_structure": "a calculated one from the Alexandria database"}, "ground_state": {"method": "r²SCAN+rVV10", "program": "dft", "energy_above_hull_meV_per_atom": 120, "magnetic_order": "none"}, "notes_on_the_results": {"notes": ["The plasma frequency is 2.77 eV in the ab plane and 0.93 along c, with a root mean square of 2.32. On their own k-mesh, these sums have 0.67 states per eV and atom at the Fermi level.", "The resistivity times λ is 21.5 × 10⁻¹⁶ Ω m² in the ab plane and 184 along c, with a harmonic mean of 30.5."]}, "run_times": {"this_property": ["r²SCAN+rVV10 single point with band energies (7 atoms, 243 k-points, bands at 46 k-points): 19 s on 4 vCPUs (Intel Xeon).", "r²SCAN+rVV10 single point with band energies, 6 runs (7 atoms, 243 k-points): from 7 s to 18 s (both of those: bands at 320 k-points) on 16 vCPUs, summing to 72 s.", "BoltzTraP2, band interpolation and Boltzmann transport, 4 runs (7 atoms, 7 bands): from 3 s (46 irreducible k-points) to 5 s (638 irreducible k-points) on 4 vCPUs (AMD EPYC), summing to 14 s.", "Together these used 21 vCPU-minutes."]}}